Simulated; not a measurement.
{"formula": "MgCdZn2Se4", "space_group": "I-42m", "property": "point defect", "of": {"defect": "Li on Mg's site"}, "method": {"name": "HSE06 supercell at one k-point, with the atoms held where r²SCAN+rVV10 left them after a search in PBEsol, and corrected for its size", "program": "VASP 6.6.1, with our DFT code for the band gap and the permittivities, and pydefect 0.10.1 for the correction", "known_error": "Only two deep acceptors' levels were checked, which were 0.06 and 0.13 eV deeper than measured; it binds localised holes less deeply than our study in r²SCAN, by up to 2 eV in the widest gaps."}, "notes": ["Charges from +1 to −1 were calculated, in a supercell of 48 atoms whose images lie 10.9 Å apart. There, at one mean-value k-point, away from Γ, VASP relaxed nine defect structures with PBEsol, and then, with r²SCAN+rVV10, the best at each charge that the defect held. A relaxation stops, often at its first step in the second functional, once it is predicted to gain under 4 meV more in the first or 8 meV in the second, and that gain is counted. One that runs out of steps may have up to 50 meV left. The size correction (after Kumagai and Oba) uses a static permittivity of 8.7 to 8.8 by axis.", "This Li has no valence electron left to give once the defect's charge is −1, so at +1 the further holes are on the host's atoms. Only the nearest neighbours are listed, so longer bonds may be left out.", "The remaining notes are on the crystal's structure and ground state.", "The gap in r²SCAN+rVV10 is typically 20 to 30% too narrow, by our tests."], "caution": "Some of these results are doubtful; see the notes after them.", "values": {"host_band_gap_eV": 2.43, "stable_charges": null, "transition_levels": [{"charges": "+1/-1", "above_valence_band_eV": null, "below_conduction_band_eV": null}]}, "structure": {"cell": {"a": 5.795, "c": 11.774}, "sites": [["Mg", "2a", 0, 0, 0], ["Cd", "2b", 0, 0, 0.5], ["Zn", "4d", 0, 0.5, 0.25], ["Se", "8i", 0.2438, 0.2438, 0.1343]], "relaxed_in": "r²SCAN+rVV10", "starting_structure": "a calculated one from the Alexandria database"}, "ground_state": {"method": "r²SCAN+rVV10", "program": "our DFT code", "energy_above_hull_meV_per_atom": 22, "magnetic_order": "none"}, "notes_on_the_results": {"notes": ["VASP then ran HSE06 on four of the defect's structures and on the perfect cell, with the atoms held. Those are the states that were stable in r²SCAN or might become so, and the hybrid hasn't tested any other charge. The valence-band top is the perfect cell's highest level, moved by r²SCAN's step from its k-point to the true top, and the gap of 2.4 eV is HSE06's by our DFT code.", "As the Fermi level rises through the gap, the defect's charge seems to go from +1 to −1. (+1/−1) isn't settled: at a charge of 0, the study in r²SCAN, with self-interaction taken out, traps its hole, and the hybrid binds it less than that study does, and by under 0.6 eV if at all, on a structure from that study. Whatever that state's energy, the charges +1 and −1 cross 0.32 eV above the valence-band top and 2.12 eV below the conduction-band bottom, so the acceptor level is at least that deep. The charge of +1 may not be stable at all, since the state at a charge of 0 may lie lower.", "Counting from the valence-band top, the study from r²SCAN+rVV10's energies, in the same gap, has (0/−1) at 0.40 eV. That study's energy at a charge of 0 isn't plain r²SCAN's, whose self-interaction tends to spread a carrier. The trapped hole's energy is taken from its orbital, as calculated in the same structure without that carrier.", "At a charge of −1, it has 4 Se at 2.47 Å, where Mg had 4 Se at 2.55 Å. At a charge of +1, it has 4 Se at 2.38 to 2.55 Å, where Mg had 4 Se at 2.55 Å, and lies 0.4 Å off the site, and 2 Se atoms have moved 0.8 Å off their sites, and two Se have formed a bond of 2.45 Å.", "With self-interaction taken out, the study in r²SCAN traps a hole 0.40 eV from the valence-band top, at a charge of 0. Methods can differ by half an eV or more on such a carrier, even on one structure.", "These further numbers aren't settled. A state at a charge of 0 isn't counted, since a carrier is bound less than in r²SCAN with its self-interaction taken out. If it is counted, then by HSE06's own states, at +1, 0 and −1, the metastable (0/−1) lies 0.24 eV above the valence-band top. The energy of so spread a hole depends on the cell. At its one k-point, the perfect crystal's highest filled level lies 0.27 eV below the valence-band top, and the hole gains up to 0.11 eV by exchange with itself.", "No starting structure put a second hole into the first one's distortion, so a state with two may lie lower than any here, which would deepen its level or add one.", "HSE06 often makes so wide a gap too narrow, by a few tenths of an eV or, in the widest, by over 2 eV, so levels may lie further from one edge or both than is given, and one just inside the true gap may be missed."]}, "run_times": {"this_property": ["Our DFT code, r²SCAN single point, 2 runs (8 atoms): 9 s (75 k-points) and 13 s (200 k-points) on 4 vCPUs (AMD EPYC).", "Our DFT code, r²SCAN single point with band energies, 2 runs (8 atoms, 75 k-points): 9 s (bands at 3 k-points) and 21 s (bands at 49 k-points) on 4 vCPUs (AMD EPYC).", "Our DFT code, HSE06 single point with band energies (8 atoms, 75 k-points, bands at 1 k-point): 51 s on 16 vCPUs (AMD EPYC).", "Our DFT code, r²SCAN single point with band energies (8 atoms, 5×5×5 k-mesh, bands at 4 k-points): 11 s on 4 vCPUs (AMD EPYC).", "Our DFT code, r²SCAN DFPT Γ-point phonons, permittivity and Born charges with their ground state (8 atoms, 75 k-points, 6×6×6 k-mesh for the density and further k-points of its own for the field's response): 40 s on 16 vCPUs (AMD EPYC).", "pydefect, finite-size charge corrections, 16 runs: 2 to 4 s each on 4 vCPUs (AMD EPYC), summing to 48 s.", "Its runs, timed or not, include those on the perfect crystal, and the semilocal search for the defect's structures."]}}